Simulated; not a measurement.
{"formula": "LuNi2Ge2", "space_group": "I4/mmm", "property": "orbital make-up of the electronic states", "method": {"name": "r²SCAN, with Löwdin's projections of the states", "program": "our DFT code", "known_error": "In our tests on 61 crystals, our DFT code and VASP agreed within 0.05 eV on a centre and 1 point on a share nine times in ten, but another choice of orbitals often changes a share by 10 to 60% of itself, and typically moves a centre by 0.1 eV, or by 0.3 for an early metal's d and 0.7 for a metal's p."}, "notes": ["Our DFT code projects the states on free atoms' orbitals, made orthogonal by Löwdin's method, and our own script averages over energy, so counts and shares are approximate.", "A shell's centre is the mean energy of the middle 80% of its filled states, over all its element's atoms, and its marks are the means around their 10% and 90% points. Its count includes its share of the bonds, so a formally empty shell has one too.", "Energies are from the Fermi level, and states are counted down to −12 eV, or −17 for Lu 5d, Ge 4s and Ge 4p. A shell may have gaps between its marks, so its centre is a mean and needn't be a level. Weight in a distant band can pull a mark far out, and the centre too.", "Densities of states are of both spins, and are converged to about 5%, except beside narrow peaks and in dips. Those at the Fermi level are averaged over about 0.1 eV, so beside a steep edge they take in its tail.", "The rest of the states lies in shells that aren't named, such as most elements' outer s, or in no orbital, as between the atoms. Most metals' empty p shells aren't projected on, so their neighbours' counts and shares take in part of that weight.", "The d shell of Lu is wide enough to take in part of the neighbours' states, so its weight in the filled states and at the Fermi level can be too high.", "r²SCAN puts Lu's filled 4f levels too high, so their centre is too shallow.", "These states are calculated without spin–orbit coupling, which would split Lu 4f."], "structure": {"cell": {"a": 3.99, "c": 9.678}, "sites": [["Lu", "2a", 0, 0, 0], ["Ni", "4d", 0, 0.5, 0.25], ["Ge", "4e", 0, 0, 0.3727]], "relaxed_in": "r²SCAN", "starting_structure": "a calculated one from the Materials Project"}, "values": {"filled_shells": {"Lu 5d": {"electrons_per_atom": 2.2, "centre_eV": -3.18, "lower_mark_eV": -9.4, "upper_mark_eV": -0.3}, "Lu 4f": {"electrons_per_atom": 14.0, "centre_eV": -5.19, "lower_mark_eV": -5.2, "upper_mark_eV": -5.1}, "Ni 3d": {"electrons_per_atom": 8.9, "centre_eV": -2.17, "lower_mark_eV": -3.7, "upper_mark_eV": -0.8}, "Ge 4s": {"electrons_per_atom": 1.3, "centre_eV": -9.58, "lower_mark_eV": -11.4, "upper_mark_eV": -5.1}, "Ge 4p": {"electrons_per_atom": 3.1, "centre_eV": -3.85, "lower_mark_eV": -6.8, "upper_mark_eV": -1.2}}, "states_at_the_fermi_level_per_eV_per_atom": 0.59, "mean_states_per_eV_per_atom_in_ranges_from_the_fermi_level": {"−1.5 to 0 eV": 0.72, "−0.3 to 0 eV": 0.71, "0 to 0.3 eV": 0.48, "0 to 1.5 eV": 0.32}, "shares_at_the_fermi_level_percent": {"Ni 3d": 50, "Lu 5d": 22, "Ge 4p": 20, "Ge 4s": 2, "the rest": 5}, "states_at_the_fermi_level_per_eV_per_atom_of_its_element": {"Lu 5d": 0.64, "Lu 4f": 0.002, "Ni 3d": 0.74, "Ge 4s": 0.037, "Ge 4p": 0.3}}, "ground_state": {"method": "r²SCAN", "program": "our DFT code", "energy_above_hull_meV_per_atom": 0, "magnetic_order": "none"}, "notes_on_the_results": {"notes": ["Within 1.5 eV of the Fermi level the density of states, per eV and atom and averaged over about 0.1 eV, is highest (1.17) at the lower end of that range. Within 1.5 eV of the Fermi level it is lowest (0.15) at the upper end of that range."]}, "run_times": {"this_property": ["Our DFT code, r²SCAN single point with density of states (5 atoms, 10×10×10 k-mesh, 18×18×18 k-mesh for the density of states): 29 s on 4 vCPUs (AMD EPYC)."]}}